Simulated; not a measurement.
{"step": "Mo(N(CH3)2)* + O* → Mo(CH3NCH2)* + OH*", "face": "Mo(111)", "about": "Part of a network of reactions for the thermal atomic layer deposition of Mo on itself. The slab was cut from the crystal at rev-vdW-DF2's lattice (a = 3.149 Å), and is 9.7 Å thick, with its lowest 50% of atoms held. In rev-vdW-DF2 its surface energy is 8% above that of the lowest face that was tried, (110). In rev-vdW-DF2's tests of this slab with Cl, CO and an adatom, a finer k-mesh than the energies' moved an energy of adsorption by up to 0.03 eV (1.5%), a wider cell (where the site was the same) by 0.010 eV (0.6%), and more held layers by 0.06 eV (3.7%), where the percentages are of those energies' mean size.", "method": "Plane-wave PAW DFT in our DFT code. rev-vdW-DF2 made the structures and vibrations, from starts that learned potentials proposed, and r²SCAN+rVV10, optB88-vdW and RPBE are single points on those structures. optB88-vdW is close kin to rev-vdW-DF2, so their agreement shows little, and RPBE has no dispersion, so it binds large fragments too weakly. A star marks what is adsorbed. Each fragment is alone in its cell on a clean face, where a film that grows is crowded and rough. Energies are electronic, with no zero-point energy unless they say so. The slab is Mo84, with its lowest 42 atoms held, in a cell of 1.20 nm² by 27.5 Å, with a dipole correction. Its k-mesh is 2×2 shifted for structures and 3×3 shifted for energies, which are extrapolated from a Gaussian smearing of 0.2 eV. Each energy had a search for lower electronic states. rev-vdW-DF2's also tested for a magnet, and the other methods have spin only where it found one. Wavenumbers are with the slab held still, so by the reduced mass the stretch of a bond to one of its atoms is too low, by up to about half where that atom is much the lighter. Reactants and products are each at their lowest found, and apart, from runs that aren't among those timed here. Atoms count as bonded within 1.22 times the sum of their covalent radii plus 0.1 Å, and hollows of different stacking aren't told apart.", "search": "The learned potential PET-MAD began 18 scans and 40 guesses with the bonds half made, and refined the lowest, which it also tried at 24 other places. Another learned potential climbed from 32 copies of the lowest tops. DFT tried 2 of the lowest paths, and a lower one may exist. Moves between sites and conformers are taken to be faster than the step. One calculator jumped between all these structures, which is the likely cause of any warning on its trajectory's energy.", "known_errors": ["Against 15 barriers of small molecules on Ru, Rh, Ir and NiAl, derived from measurements (three are those of functionals that match molecular beams, one of them RPBE), the mean absolute error was 0.41 eV (46% of the mean size) in rev-vdW-DF2, 0.50 (55%) in r²SCAN+rVV10, 0.35 (39%) in optB88-vdW and 0.16 (18%) in RPBE. On average rev-vdW-DF2 put the 7 from the gas 0.56 eV (77%) too low, the 5 splittings on the surface 0.29 eV (31%) too low and the 3 recombinations 0.28 eV (22%) too high. In rev-vdW-DF2, 29 differences between them of over 0.2 eV (0.87 on average) were 58% off, and 86% had the right sign. So rev-vdW-DF2 missed our pass mark (0.2 eV and 25%, with differences under 50% off and 85% right in sign). RPBE met it. Trends between faces are barely tested. No measured case had a halogen, a precursor or a large ligand, or was on Mo or a silicide.", "In all 26 whole reactions that were checked against tabulated enthalpies (of metal halides, carbonyls and RuO₄), all four methods put the way from the gaseous precursor to the film too far uphill, by a mean 1.6 to 1.9 eV a molecule (47% to 57% of the mean size). Their spread doesn't show this error, and how it's shared among the steps is unknown.", "A random 162 steps were searched again on PET-MAD alone, about three times as hard and from another seed. In rev-vdW-DF2 its top was over 0.1 eV lower (about 14% of a typical barrier) in 24, and that much higher in 11. Only 10 of the lower ones were converged saddles that lead to the products, and those were at most 0.5 eV lower.", "As a test of the program alone, VASP made r²SCAN+rVV10 single points on the same structures for 1099 steps of smaller fragments without spin. Its barriers differed from our DFT code's by a mean 0.004 eV (0.6% of their mean size), and by at most 0.03."], "outcome": "The top is a saddle that was converged on DFT's forces, with a negative curvature along its mode. DFT relaxations from its two sides gave the structures before and after it. Those could stop at 0.05 eV/Å, so either may be a shelf and no true minimum.", "top_above_the_reactants_eV": {"rev-vdW-DF2": 1.06, "r²SCAN+rVV10": 1.11, "optB88-vdW": 1.12, "RPBE": 1.04, "range": "0.08 eV, 7% of their mean size (0.06 eV without RPBE)"}, "reaction_energy_eV": {"rev-vdW-DF2": 0.6, "r²SCAN+rVV10": 0.54, "optB88-vdW": 0.65, "RPBE": 0.6, "range": "0.11 eV, 18% of their mean size (0.11 eV without RPBE)", "signs": "agree"}, "rates": {"about": "By transition-state theory, at kT/h over the highest in free energy of the top and the two sides, with no tunnelling, diffusion or count of equivalent paths. Where two fragments meet, a constant is per site, and is to be multiplied by both coverages. The adsorbate's atoms vibrate harmonically on a rigid slab, with imaginary modes and those under 50 cm⁻¹ raised to that, which understates the entropy of what is loosely bound.", "°C": [200, 300, 400], "forward": {"rev-vdW-DF2_zero_point_change_to_the_top_eV": -0.16, "rev-vdW-DF2_prefactor_over_the_top_at_300_°C_per_s": "2.7e+12", "log10_rate_constant_per_s": {"rev-vdW-DF2": [2.8, 4.5, 5.7], "r²SCAN+rVV10": [2.2, 4.1, 5.3], "optB88-vdW": [2.2, 4.0, 5.3], "RPBE": [3.0, 4.7, 5.9], "range": [0.8, 0.7, 0.6], "range_without_RPBE": [0.6, 0.5, 0.4]}}, "backward": {"rev-vdW-DF2_zero_point_change_to_the_top_eV": -0.09, "rev-vdW-DF2_prefactor_over_the_top_at_300_°C_per_s": "3.5e+12", "log10_rate_constant_per_s": {"rev-vdW-DF2": [8.6, 9.3, 9.8], "r²SCAN+rVV10": [7.4, 8.3, 8.9], "optB88-vdW": [8.4, 9.2, 9.7], "RPBE": [8.8, 9.4, 9.9], "range": [1.4, 1.1, 1.0], "range_without_RPBE": [1.2, 1.0, 0.9]}}}, "in_rev-vdW-DF2": {"apart": {"Mo(N(CH3)2)*": "Mo to 7 Mo; N to 1 Mo", "O*": "O to 4 Mo", "Mo(CH3NCH2)*": "Mo to 7 Mo; C to 2 Mo; N to 1 Mo", "OH*": "O to 2 Mo"}, "along_the_path": {"before": {"eV_against_the_top_on_the_structures_mesh": -0.89, "parting_C7–H9_Å": 1.1, "forming_H9–O11_Å": 4.11, "bonded": "Mo to 7 Mo; N to 1 Mo; O to 2 Mo"}, "top": {"eV_against_the_top_on_the_structures_mesh": 0.0, "parting_C7–H9_Å": 1.49, "forming_H9–O11_Å": 1.28, "bonded": "Mo to 7 Mo; N to 1 Mo; C to 1 Mo; O to 2 Mo"}, "after": {"eV_against_the_top_on_the_structures_mesh": -0.43, "parting_C7–H9_Å": 2.27, "forming_H9–O11_Å": 0.98, "bonded": "Mo to 7 Mo; N to 1 Mo; C to 1 Mo; O to 2 Mo"}}, "at_the_top": {"bonds_to_the_slab_Å": {"Mo1–Mo(s)": [2.49, 2.61, 2.66, 2.69, 3.03, 3.08, 3.1], "N6–Mo(s)": [2.13], "C7–Mo(s)": [2.35], "O11–Mo(s)": [2.02, 2.06]}, "own_bonds_Å": {"Mo1–N6": 2.16, "C2–N6": 1.47, "N6–C7": 1.45}, "bader_charge_e": -1.22, "bader_charges_e": {"Mo1": 0.22, "C2": 0.3, "N6": -1.11, "C7": 0.02, "O11": -1.1}, "work_function_eV": {"clean": 4.27, "with_it": 3.97}, "d_band_centre_of_the_bonded_atoms_when_clean_eV": -0.17, "largest_move_of_a_slab_atom_Å": 0.18, "wavenumbers_cm-1": "1464i 78 105 130 136 175 193 208 243 278 345 367 390 498 557 568 828 972 1031 1081 1118 1149 1235 1322 1385 1409 1422 1434 2895 2938 2953 2983 3016", "structure_Å": "Mo1 0.00 0.00 0.93; C2 1.57 -1.60 3.04; H3 0.69 -2.18 2.74; H4 2.45 -2.27 2.98; H5 1.45 -1.27 4.09; N6 1.73 -0.43 2.16; C7 3.00 0.25 2.33; H8 3.55 -0.14 3.20; H9 4.23 0.01 1.54; H10 2.91 1.35 2.39; O11 5.45 -0.18 1.23; Mo(s) 0.03 -0.06 -1.56; Mo(s) -2.59 0.47 -0.68; Mo(s) 1.71 1.90 -0.70; Mo(s) 0.83 -2.51 -0.68; Mo(s) -1.67 -1.92 0.07; Mo(s) -0.84 2.32 0.08; Mo(s) 2.49 -0.54 0.18; Mo(s) 5.06 -1.01 -0.62; Mo(s) 6.67 0.96 0.10"}}, "run_times": ["a search for a fragment's poses with the learned potential PET-MAD (94 atoms): 644 s on 16 vCPUs (AMD EPYC).", "a search for a step's saddles with the learned potential PET-MAD (95 atoms): 1,898 s on 16 vCPUs (Intel Xeon).", "rev-vdW-DF2 search for a saddle and its ends in our DFT code, with the learned potential PET-MAD choosing the steps (95 atoms): 1,612 s on 16 vCPUs (Intel Xeon).", "rev-vdW-DF2 relaxation of a slab in our DFT code (84 atoms): 71 s on 16 vCPUs (Intel Xeon).", "rev-vdW-DF2 single point on a slab in our DFT code, with a search for lower electronic states, 3 runs (84 to 95 atoms): 73 to 595 s each on 16 vCPUs (AMD EPYC, Intel Xeon).", "r²SCAN+rVV10 single point on a slab in our DFT code, with a search for lower electronic states, 2 runs (84 to 95 atoms): 220 to 233 s each on 16 vCPUs (AMD EPYC).", "optB88-vdW single point on a slab in our DFT code, with a search for lower electronic states, 2 runs (84 to 95 atoms): 70 to 128 s each on 16 vCPUs (AMD EPYC, Intel Xeon).", "RPBE single point on a slab in our DFT code, with a search for lower electronic states, 2 runs (84 to 95 atoms): 80 to 82 s each on 16 vCPUs (AMD EPYC).", "searches for saddles and their ends with a learned potential, and not DFT (95 atoms): 14 s on one shared H100.", "rev-vdW-DF2 force constants of an adsorbate by finite differences in our DFT code, 2 runs (95 atoms): 814 to 955 s each on 16 vCPUs (AMD EPYC, Intel Xeon)."]}